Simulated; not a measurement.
{"formula": "Ag3TaS4", "space_group": "Pmn2_1", "property": "band gap", "method": {"name": "HSE06, without phonons or spin–orbit coupling, but for the values that name the coupling", "program": "dft", "known_error": "In our tests on nine compounds of Cu with an early transition metal, HSE06 was usually too wide, by 0.3 eV on average, and in two such oxides of Ag it was within 0.25."}, "notes": ["The change that spin–orbit coupling makes to the gap is from HSE06 made self-consistent with it.", "Coordinates of k are in the reciprocal axes of the conventional cell."], "values": {"band_gap_eV": 2.42, "gap_type": "indirect", "valence_top_at": "zone-boundary point k = (0, 0.5, 0)", "conduction_bottom_at": "zone-boundary point k = (0.5, 0.5, 0.5)", "least_direct_gap_eV": 2.63, "least_direct_gap_at": "zone-boundary point k = (0, 0.5, 0)", "band_gap_with_spin_orbit_eV": 2.38, "least_direct_gap_with_spin_orbit_eV": 2.59}, "structure": {"cell": {"a": 7.914, "b": 6.961, "c": 6.814}, "sites": [["Ag", "2a", 0, 0.1523, 0], ["Ag", "4b", 0.2487, 0.3227, 0.4922], ["Ta", "2a", 0, 0.823, 0.5134], ["S", "2a", 0, 0.1313, 0.6295], ["S", "2a", 0, 0.8251, 0.1794], ["S", "4b", 0.2378, 0.6675, 0.6234]], "relaxed_in": "r²SCAN", "starting_structure": "a calculated one from the Open Quantum Materials Database"}, "ground_state": {"method": "r²SCAN", "program": "dft", "energy_above_hull_meV_per_atom": 5, "band_gap_eV": 1.79, "band_gap_with_spin_orbit_eV": 1.75, "magnetic_order": "none"}, "notes_on_the_results": {"notes": ["The remaining notes are on the crystal's structure and ground state.", "The crystal lies 5 meV per atom above another structure of this formula, one built by analogy with a form of Cu₃TaS₄, in space group P-43m."]}, "run_times": {"this_property": ["HSE06 single point with band energies, 2 runs (16 atoms): 17 s (3×3×3 k-mesh, bands at 3 k-points) and 29 s (36 k-points, bands at 7 k-points) on 16 vCPUs (AMD EPYC).", "HSE06+SOC single point with band energies (16 atoms, 3×3×3 k-mesh, bands at 3 k-points): 1.9 min on 32 vCPUs (AMD EPYC).", "Together these used 74 vCPU-minutes."]}}